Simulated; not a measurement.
{"material": "amorphous SiO₂/largely crystalline HfO₂ with an oxide layer of 50% Al and 50% P", "family": "dipole layers between amorphous silica and largely crystalline hafnia", "design": {"dopant": "P", "codopant": "Al", "share": 50}, "added_cations_1e14_per_cm2": {"Al": 3.63, "P": 3.63}, "method": "Learned potentials made this structure. NEP89 quenched the two films, and PET-MAD relaxed them, and then, with every mass set to 25 u, melted the middle of the stack at 5000 K, held it at 3200 K for 4.5 ps, cooled it to 1400 K in 9 ps and then to 100 K, and relaxed it. r²SCAN at 500 eV (PAW, Γ point, dipole correction) then relaxed it for up to 12 steps, towards 0.12 eV/Å. Atoms tagged 0 stayed where the potentials put them, and those tagged 2 moved as one body. The undoped stacks' and crystalline oxides' values were calculated beforehand in the DFT code, with the same PAW files. A threshold shift is the vacuum step of a blank, which is the same stack with a layer of HfO₂, less this stack's. In trials with P alone, no chain of bonds joined the silica to the hafnia in 3 of 16 cells. The shift of such a cell is that of two separate faces with the oxide between them, and not of a bonded gate stack.", "check_against_measurements": "This method missed its check: for six elements, differences between mean shifts were 0.32 V off, where 0.25 was allowed and predicting no change gives 0.44. That supports a large change's direction, and not its size. The other quantities are unchecked. Measured with Al alone, in other stacks: +40 mV for each 10¹⁴/cm² (Suarez-Segovia et al., IEEE Electron Device Letters), and +0.12 V for 0.56 nm of its oxide (Zheng et al., IEEE Transactions on Electron Devices, 2022). No measured shift was compared for P.", "limits": "There is no silicon channel, gate metal or fixed charge, and the layer was put at the interface by hand. The potentials have no explicit long-range electrostatics. PET-MAD's energies favour large dipoles more than r²SCAN's do, so it probably exaggerates differences between layers. The slab's free faces can set its gap. The melt's height is fixed by an assumed volume for each oxide, which the added thickness mostly repeats.", "note": "This is one small glass. Its step scatters from glass to glass by 0.6 to 1.2 V, depending on the layer, so only the mean of many is a prediction. A state's shares are as the DFT code divides it among the atoms, and another division would give other shares.", "zero_of_the_shifts": "The blank only adds HfO₂ to HfO₂, which should shift nothing, yet its vacuum step lies 0.26 ± 0.05 V from that of the stack with no layer, for an unknown cause. So the zero of these shifts is unsure by about that much, and those from the blank were mostly more negative than the measured ones. This layer's mean shift is negative from the blank and positive from the stack with no layer, so the calculation doesn't show which way it moves a threshold.", "threshold_shift_of_all_cells_V": {"mean": -0.025, "standard_error": 0.11, "cells": 124, "mean_from_the_stack_with_no_layer": 0.246}, "r2SCAN": {"vacuum_step_hafnia_less_silica_eV": -1.868, "slab_gap_eV": 4.163, "highest_filled_state_shares": {"O": 0.96, "Si": 0.02, "Hf": 0.0, "Al": 0.01, "P": 0.0}, "lowest_empty_state_shares": {"O": 0.42, "Si": 0.0, "Hf": 0.56, "Al": 0.0, "P": 0.01}, "threshold_shift_V": 0.454, "largest_force_left_eV_per_angstrom": 0.085, "dopants": {"Al": {"effective_coordination_number": 4.08, "oxygen_bond_angstrom": 1.769, "share_of_its_oxygens_on_Si": 0.31, "share_of_its_oxygens_on_Hf": 0.56}, "P": {"effective_coordination_number": 3.94, "oxygen_bond_angstrom": 1.537, "share_of_its_oxygens_on_Si": 0.12, "share_of_its_oxygens_on_Hf": 0.62}}, "Si_O_Si_bridges": 44, "oxygens_on_one_Si": 8, "O_O_bonds": 0}, "structure_from_the_learned_potentials": {"cell_angstrom": [10.5, 10.5, 29.0], "elements": "O O O O O Si Si O Si Si Si O Si Si O O O Si O Si Si O O Si Si Si O O O O O Si O O O O O O O O Si O O O Si O O O O O O O O Si O O O Si Si O Si Si Si O Si O Si O O O O O Hf O O O Hf O Hf O O O O O O O Hf O O O Hf Hf O O O O Hf O O O O O O Hf Hf O Hf O Hf O O Hf O O Hf Hf O O Hf O Hf O Hf O Hf O Hf O O Hf O Hf O O Hf O O O O O O O Hf Hf O O O Al O O O P O O O O P P O P O O Al O Al O Al O", "tags": "101011000000111100101101001100010011001110100001010111001011010010110110211222221212112212212221212111111112222111222112211211122212121221211211111111111111111111111111", "positions_angstrom": [[9.516, 7.552, 10.16], [6.463, 9.793, 5.031], [8.534, 6.181, 12.131], [7.145, 3.904, 5.412], [2.788, 4.826, 12.562], [9.291, 0.854, 8.785], [5.062, 9.721, 5.869], [4.737, 3.018, 5.955], [2.286, 0.317, 5.948], [1.471, 7.931, 7.217], [6.609, 5.971, 8.304], [3.157, 4.156, 7.685], [1.051, 5.716, 15.631], [8.601, 6.206, 10.535], [1.181, 8.129, 8.777], [10.311, 5.564, 14.548], [5.326, 6.929, 7.929], [5.747, 4.28, 6.146], [0.794, 6.528, 12.174], [3.699, 2.698, 7.144], [0.158, 8.687, 9.894], [5.038, 2.422, 10.903], [3.79, 0.089, 5.312], [3.603, 5.199, 13.929], [8.681, 3.822, 5.98], [6.807, 9.943, 8.298], [9.853, 10.049, 9.542], [3.026, 0.718, 10.602], [4.597, 8.189, 5.759], [6.177, 4.528, 7.697], [0.676, 4.201, 8.324], [3.79, 1.959, 9.882], [8.748, 3.639, 7.599], [8.982, 10.395, 5.092], [9.789, 2.26, 16.611], [7.078, 6.114, 9.859], [1.889, 9.407, 6.66], [8.011, 6.479, 7.583], [9.722, 2.238, 9.519], [7.64, 0.768, 8.752], [2.139, 4.271, 8.965], [4.516, 2.015, 8.363], [5.751, 1.651, 13.273], [9.978, 0.842, 7.308], [9.97, 1.032, 5.692], [5.452, 10.163, 7.408], [8.366, 7.775, 5.269], [2.593, 3.023, 9.889], [2.732, 6.909, 6.965], [1.282, 9.192, 10.995], [0.962, 0.732, 5.084], [3.395, 9.275, 12.578], [5.72, 0.113, 11.268], [2.836, 9.654, 11.055], [9.45, 2.54, 5.332], [2.49, 1.681, 6.822], [4.016, 9.049, 10.057], [7.912, 9.303, 5.61], [5.504, 9.087, 10.7], [6.599, 8.952, 9.547], [9.066, 6.73, 6.323], [2.135, 5.931, 11.553], [4.341, 6.862, 6.62], [4.889, 5.607, 5.715], [4.138, 7.782, 12.584], [9.337, 5.275, 5.642], [9.722, 3.742, 8.887], [5.622, 8.07, 11.945], [0.046, 7.358, 6.654], [2.06, 5.488, 9.996], [9.307, 4.845, 9.973], [7.828, 9.237, 7.243], [9.568, 9.4, 22.429], [1.571, 5.56, 19.994], [0.501, 4.494, 16.595], [0.181, 0.65, 22.15], [6.9, 7.65, 23.52], [5.748, 2.4, 23.959], [4.309, 2.398, 22.44], [2.94, 9.391, 23.902], [9.495, 9.618, 20.311], [0.496, 5.9, 23.965], [8.273, 4.793, 17.651], [5.749, 5.903, 23.959], [9.383, 2.739, 13.865], [6.024, 4.049, 19.127], [6.901, 4.15, 23.525], [2.939, 5.895, 23.913], [4.354, 9.187, 20.344], [0.182, 4.148, 22.153], [9.566, 2.4, 22.432], [5.351, 7.54, 19.486], [2.903, 0.648, 21.954], [5.429, 4.148, 22.144], [2.94, 2.39, 23.918], [8.647, 7.578, 17.656], [9.567, 5.9, 22.428], [3.836, 2.462, 20.395], [0.497, 2.397, 23.969], [9.338, 2.171, 20.277], [4.728, 4.124, 14.19], [7.009, 8.879, 19.641], [9.483, 8.202, 13.963], [1.628, 8.747, 17.384], [9.016, 3.884, 15.443], [5.476, 3.757, 16.701], [0.091, 0.689, 19.428], [5.43, 7.646, 22.134], [4.312, 5.896, 22.439], [2.906, 7.636, 21.954], [8.188, 2.404, 23.897], [2.209, 7.355, 20.015], [8.562, 0.568, 18.297], [4.178, 6.212, 20.333], [1.649, 7.645, 23.539], [1.647, 4.145, 23.545], [8.156, 4.15, 21.94], [4.195, 6.773, 13.845], [7.397, 6.459, 16.639], [8.156, 0.654, 21.94], [6.897, 0.651, 23.523], [9.422, 5.868, 20.284], [7.94, 1.449, 13.674], [8.188, 9.401, 23.89], [2.516, 3.88, 19.798], [1.215, 2.628, 18.831], [8.85, 7.715, 19.581], [2.904, 4.138, 21.961], [0.498, 9.398, 23.966], [4.313, 9.396, 22.431], [0.314, 10.366, 17.483], [1.649, 0.646, 23.541], [3.62, 1.216, 17.844], [0.184, 7.651, 22.145], [7.495, 0.316, 19.91], [5.749, 9.4, 23.953], [8.188, 5.904, 23.892], [3.252, 7.899, 18.375], [8.158, 7.648, 21.938], [7.738, 5.351, 15.118], [7.066, 6.388, 19.71], [5.427, 0.65, 22.138], [7.98, 4.596, 19.615], [3.805, 0.589, 19.711], [7.372, 8.211, 15.336], [7.222, 2.53, 15.193], [3.673, 4.438, 18.263], [9.86, 6.617, 13.156], [7.474, 1.861, 11.661], [2.058, 2.014, 16.106], [4.398, 1.435, 15.501], [5.175, 4.524, 17.945], [1.142, 7.22, 16.225], [1.882, 10.331, 19.554], [2.508, 5.262, 15.132], [5.787, 0.897, 19.382], [8.3, 9.038, 14.455], [3.223, 1.036, 16.377], [3.289, 7.042, 11.442], [5.98, 1.543, 11.762], [2.78, 10.069, 16.214], [8.835, 10.351, 15.268], [5.433, 2.853, 15.132], [5.527, 6.087, 17.648], [9.369, 0.564, 16.772], [7.659, 9.857, 13.329], [0.888, 2.85, 17.086], [0.588, 7.952, 18.995]]}, "structure_after_r2SCAN": {"cell_angstrom": [10.5, 10.5, 29.0], "elements": "O O O O O Si Si O Si Si Si O Si Si O O O Si O Si Si O O Si Si Si O O O O O Si O O O O O O O O Si O O O Si O O O O O O O O Si O O O Si Si O Si Si Si O Si O Si O O O O O Hf O O O Hf O Hf O O O O O O O Hf O O O Hf Hf O O O O Hf O O O O O O Hf Hf O Hf O Hf O O Hf O O Hf Hf O O Hf O Hf O Hf O Hf O Hf O O Hf O Hf O O Hf O O O O O O O Hf Hf O O O Al O O O P O O O O P P O P O O Al O Al O Al O", "tags": "101011000000111100101101001100010011001110100001010111001011010010110110211222221212112212212221212111111112222111222112211211122212121221211211111111111111111111111111", "positions_angstrom": [[9.51, 7.563, 10.153], [6.463, 9.793, 5.031], [8.55, 6.166, 12.115], [7.145, 3.904, 5.412], [2.799, 4.827, 12.504], [9.284, 0.861, 8.778], [5.062, 9.721, 5.869], [4.737, 3.018, 5.955], [2.286, 0.317, 5.948], [1.471, 7.931, 7.217], [6.609, 5.971, 8.304], [3.157, 4.156, 7.685], [1.096, 5.673, 15.571], [8.602, 6.211, 10.519], [1.176, 8.141, 8.775], [10.36, 5.527, 14.491], [5.326, 6.929, 7.929], [5.747, 4.28, 6.146], [0.818, 6.542, 12.14], [3.699, 2.698, 7.144], [0.151, 8.701, 9.886], [5.05, 2.466, 10.893], [3.79, 0.089, 5.312], [3.625, 5.188, 13.865], [8.681, 3.822, 5.98], [6.807, 9.943, 8.298], [9.835, 10.056, 9.54], [3.041, 0.756, 10.627], [4.597, 8.189, 5.759], [6.177, 4.528, 7.697], [0.676, 4.201, 8.324], [3.795, 1.986, 9.883], [8.748, 3.639, 7.599], [8.982, 10.395, 5.092], [9.84, 2.225, 16.542], [7.075, 6.12, 9.856], [1.889, 9.407, 6.66], [8.011, 6.479, 7.583], [9.73, 2.242, 9.51], [7.636, 0.78, 8.736], [2.14, 4.282, 8.955], [4.516, 2.015, 8.363], [5.794, 1.715, 13.25], [9.978, 0.842, 7.308], [9.97, 1.032, 5.692], [5.452, 10.163, 7.408], [8.366, 7.775, 5.269], [2.603, 3.052, 9.898], [2.732, 6.909, 6.965], [1.277, 9.232, 10.977], [0.962, 0.732, 5.084], [3.36, 9.276, 12.58], [5.707, 0.159, 11.271], [2.829, 9.689, 11.057], [9.45, 2.54, 5.332], [2.49, 1.681, 6.822], [4.015, 9.091, 10.063], [7.912, 9.303, 5.61], [5.504, 9.128, 10.708], [6.604, 8.976, 9.563], [9.066, 6.73, 6.323], [2.152, 5.946, 11.51], [4.341, 6.862, 6.62], [4.889, 5.607, 5.715], [4.122, 7.798, 12.565], [9.337, 5.275, 5.642], [9.722, 3.744, 8.88], [5.61, 8.115, 11.957], [0.046, 7.358, 6.654], [2.07, 5.521, 9.953], [9.302, 4.851, 9.955], [7.828, 9.237, 7.243], [9.536, 9.33, 22.35], [1.587, 5.515, 19.922], [0.548, 4.47, 16.558], [0.149, 0.58, 22.071], [6.867, 7.58, 23.441], [5.716, 2.33, 23.881], [4.277, 2.328, 22.361], [2.908, 9.322, 23.823], [9.507, 9.553, 20.225], [0.464, 5.83, 23.886], [8.262, 4.747, 17.549], [5.717, 5.833, 23.881], [9.434, 2.724, 13.821], [6.008, 4.02, 19.024], [6.868, 4.081, 23.446], [2.907, 5.825, 23.834], [4.341, 9.122, 20.263], [0.149, 4.078, 22.074], [9.533, 2.33, 22.353], [5.365, 7.493, 19.403], [2.871, 0.578, 21.876], [5.396, 4.078, 22.065], [2.908, 2.32, 23.84], [8.669, 7.508, 17.562], [9.535, 5.83, 22.349], [3.829, 2.4, 20.316], [0.464, 2.327, 23.89], [9.308, 2.063, 20.19], [4.777, 4.135, 14.098], [7.024, 8.836, 19.525], [9.498, 8.19, 13.904], [1.679, 8.711, 17.285], [9.048, 3.871, 15.394], [5.474, 3.722, 16.592], [0.113, 0.619, 19.313], [5.398, 7.576, 22.055], [4.279, 5.826, 22.36], [2.874, 7.566, 21.875], [8.155, 2.334, 23.818], [2.226, 7.31, 19.917], [8.594, 0.505, 18.181], [4.192, 6.16, 20.248], [1.616, 7.575, 23.46], [1.614, 4.075, 23.466], [8.124, 4.08, 21.862], [4.168, 6.774, 13.814], [7.396, 6.44, 16.532], [8.124, 0.584, 21.861], [6.865, 0.581, 23.444], [9.41, 5.804, 20.195], [7.997, 1.453, 13.621], [8.155, 9.331, 23.811], [2.535, 3.842, 19.716], [1.236, 2.577, 18.761], [8.864, 7.657, 19.476], [2.872, 4.068, 21.882], [0.465, 9.328, 23.888], [4.281, 9.326, 22.352], [0.343, 10.312, 17.37], [1.616, 0.576, 23.462], [3.687, 1.167, 17.752], [0.152, 7.581, 22.066], [7.54, 0.282, 19.808], [5.716, 9.33, 23.874], [8.156, 5.834, 23.813], [3.276, 7.855, 18.274], [8.126, 7.578, 21.859], [7.804, 5.36, 15.027], [7.074, 6.342, 19.602], [5.394, 0.58, 22.059], [7.969, 4.545, 19.509], [3.837, 0.538, 19.616], [7.374, 8.218, 15.248], [7.266, 2.53, 15.138], [3.665, 4.393, 18.16], [9.886, 6.598, 13.122], [7.494, 1.875, 11.614], [2.104, 1.983, 16.039], [4.435, 1.402, 15.401], [5.168, 4.489, 17.833], [1.186, 7.183, 16.142], [1.908, 10.265, 19.412], [2.546, 5.194, 15.084], [5.813, 0.833, 19.33], [8.308, 9.03, 14.36], [3.27, 1.003, 16.287], [3.309, 7.054, 11.404], [6.0, 1.587, 11.737], [2.828, 10.039, 16.114], [8.852, 10.341, 15.168], [5.463, 2.823, 15.002], [5.516, 6.047, 17.545], [9.41, 0.533, 16.666], [7.681, 9.843, 13.227], [0.934, 2.819, 17.016], [0.617, 7.908, 18.895]]}, "run_times": ["melt and quench of 2 cells with the learned potential PET-MAD, 64 runs (168 atoms): 2,604 to 7,128 s each on 4 vCPUs (AMD EPYC, Intel Xeon).", "r²SCAN relaxation, 127 runs (168 atoms): 114 to 1,436 s each on 16 vCPUs (AMD EPYC, Intel Xeon).", "HSE06 single point, 4 runs (168 atoms): 409 to 771 s each on 16 vCPUs (AMD EPYC, Intel Xeon)."]}